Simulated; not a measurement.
{"formula": "Na3La2NpSe6", "space_group": "C2/m", "property": "Bader charges", "method": {"name": "r²SCAN+rVV10, with Bader's analysis of the density", "program": "our DFT code", "known_error": "In our tests on over 100 crystals, our DFT code's and VASP's mean charges of an element differed by 0.01 e in the median, and by about 0.3 e at most, in perchlorates, where our DFT code's match a calculation with all the electrons."}, "notes": ["A Bader charge is not an oxidation state: in a salt it's usually smaller, and in an alloy it also counts how the atoms share the space.", "Our own script averages the atoms' charges, and gives any maximum of the density on a bond between two like atoms of a non-metal or metalloid to those atoms.", "The values leave out spin–orbit coupling.", "The remaining notes are on the crystal's structure and ground state.", "A partly filled 5f shell has several states in r²SCAN, and a calculation can end in one that is up to 0.1 eV per atom above the lowest, with another gap and another ranking of the magnetic orders.", "The ground state's moments on neptunium are the spins alone, without the orbital moments that spin–orbit coupling brings. The real moments on neptunium, and their order, may be quite different, or they may vanish.", "r²SCAN puts the filled 5f levels of neptunium too high and the empty ones too low, so the real gap may be much wider than r²SCAN's.", "r²SCAN+rVV10 can choose the wrong magnetic order, or give one to a crystal that really has none."], "structure": {"cell": {"a": 7.475, "b": 12.947, "c": 7.274, "beta": 110.04}, "sites": [["Na", "2a", 0, 0, 0], ["Na", "4g", 0, 0.3332, 0], ["La", "4h", 0, 0.1666, 0.5], ["Np", "2d", 0, 0.5, 0.5], ["Se", "4i", 0.2521, 0, 0.7401], ["Se", "8j", 0.2444, 0.336, 0.7412]], "relaxed_in": "r²SCAN+rVV10", "starting_structure": "a calculated one from the Alexandria database"}, "values": {"mean_charges_e": {"Na": 0.86, "La": 1.83, "Np": 1.8, "Se": -1.34}, "mean_basin_volumes_Å3": {"Na": 9.8, "La": 21.9, "Np": 22.2, "Se": 39.2}}, "ground_state": {"method": "r²SCAN+rVV10", "program": "our DFT code", "energy_above_hull_meV_per_atom": 0, "magnetic_order": "antiferromagnetic"}, "notes_on_the_results": {"notes": ["The remaining notes are on the crystal's structure and ground state.", "The spins lie 7.3 Å or more apart and hardly couple, so they would be paramagnetic at all but the lowest temperatures."]}, "run_times": {"this_property": ["Our DFT code, r²SCAN+rVV10 single point with Bader charges (24 atoms, 75 k-points, spin-polarised): 12 min on 16 vCPUs (Intel Xeon)."]}}